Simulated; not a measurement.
{"formula": "Yb", "space_group": "Fm-3m", "property": "sound speeds, the Debye temperature, and rough estimates of the thermal conductivity", "method": {"name": "Christoffel's equation for sound, starting from the crystal as relaxed in vdW-DF3-opt2", "program": "VASP 6.6.1", "run_in": "vdW-DF3-opt2", "by_quantity": ["Debye temperature, longitudinal speed of sound, transverse speed of sound: vdW-DF3-opt2, from the elastic constants"], "in_general": "The elastic constants, from strained cells in the ground state's own method, give the speeds and the Debye temperature. Cahill's model gives the conductivity of a glass, and Slack's formula a rough one for the crystal, with no scattering calculated and the anharmonicity guessed from Poisson's ratio. In our test on 51 measured crystals, with r²SCAN's elastic constants, Slack's was typically off by a factor of 2.6, either way. The ground state's own program gives the stresses. Our own scripts fit the elastic constants to them, and apply the published formulas."}, "structure": {"cell": {"a": 5.088}, "sites": [["Yb", "4a", 0, 0, 0]], "relaxed_in": "vdW-DF3-opt2", "starting_structure": "a measured one from the Crystallography Open Database"}, "values": {"longitudinal_sound_speed_of_a_polycrystal_in_km/s": 2.03, "shear_sound_speed_of_a_polycrystal_in_km/s": 1.12, "Debye_mean_of_the_sound_speeds_in_km/s": 1.09, "highest_sound_speed_in_any_direction_in_km/s": 2.57, "lowest_sound_speed_in_any_direction_in_km/s": 0.49, "acoustic_impedance_of_a_polycrystal_in_MRayl": 17.7, "Debye_temperature_from_the_elastic_constants_in_K": 101, "least_lattice_thermal_conductivity_at_300_K_by_Cahill's_model_in_W/(m_K)": 0.23, "lattice_thermal_conductivity_at_300_K_by_Slack's_formula_in_W/(m_K)": null}, "notes_on_the_results": {"notes": ["Sound, from the elastic constants by VASP's vdW-DF3-opt2: in a polycrystal 2.03 km/s lengthwise and 1.12 in shear, from a bulk modulus of 21.5 GPa, a shear modulus of 10.9 GPa and a density of 8.73 g/cm³. Its acoustic impedance is 17.7 MRayl.", "The three waves' speeds in km/s are 1.77, 1.77 and 1.67 along a. Over all directions they range from 0.49 to 2.57.", "Debye temperature: 101 K, from a mean speed of 1.09 km/s, which is over the single crystal's directions and weights the slowest waves most.", "Cahill's model gives 0.23 W/(m K) at 300 K for the conductivity that its lattice would have as a glass, which is roughly the least that it could have.", "In vdW-DF3-opt2 it is a metal, whose electrons carry and scatter heat, so Slack's estimate is left out."]}, "run_times": {"this_calculation": ["The learned potential PET-OMat, finite-difference Hessian to precondition DFT's relaxation, 2 runs (1 atom): 1 s each on 4 vCPUs (AMD EPYC).", "VASP, vdW-DF3-opt2 relaxation in a fixed cell for the elastic constants, 2 runs (1 atom, 23×23×23 k-mesh, 1 step): 3.0 min each on 16 vCPUs (Intel Xeon).", "Together these used 95 vCPU-minutes."]}}